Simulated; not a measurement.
{"formula": "VMnCo4Si2", "space_group": "R-3m", "property": "orbital make-up of the electronic states", "method": {"name": "r²SCAN, with Löwdin's projections of the states", "program": "our DFT code", "known_error": "In our tests on 61 crystals, our DFT code and VASP agreed within 0.05 eV on a centre and 1 point on a share nine times in ten, but another choice of orbitals often changes a share by 10 to 60% of itself, and typically moves a centre by 0.1 eV, or by 0.3 for an early metal's d and 0.7 for a metal's p."}, "notes": ["Our DFT code projects the states on free atoms' orbitals, made orthogonal by Löwdin's method, and our own script averages over energy, so counts and shares are approximate.", "A shell's centre is the mean energy of the middle 80% of its filled states, over all its element's atoms, and its marks are the means around their 10% and 90% points. Its count includes its share of the bonds, so a formally empty shell has one too.", "Energies are from the Fermi level, and states are counted down to −12 eV, or −17 for V 3d and Si 3p. A shell may have gaps between its marks, so its centre is a mean and needn't be a level. Weight in a distant band can pull a mark far out, and the centre too.", "Densities of states are of both spins, and are converged to about 5%, except beside narrow peaks and in dips. Those at the Fermi level are averaged over about 0.1 eV, so beside a steep edge they take in its tail.", "The rest of the states lies in shells that aren't named, such as most elements' outer s, or in no orbital, as between the atoms. Most metals' empty p shells aren't projected on, so their neighbours' counts and shares take in part of that weight.", "The remaining notes are on the crystal's structure and ground state.", "r²SCAN puts the magnetic metals Cr, Fe and Co too low in energy beside many of their compounds, so one that has been made can seem unstable, most of all where that element is among its competing phases.", "r²SCAN can give a metal moments that are too large, or that the real one lacks, and can choose the wrong order."], "values": {"filled_shells": {"V 3d": {"electrons_per_atom": 4.0, "centre_eV": -2.83, "lower_mark_eV": -5.7, "upper_mark_eV": -0.5}, "Mn 3d": {"electrons_per_atom": 5.8, "centre_eV": -2.76, "lower_mark_eV": -5.2, "upper_mark_eV": -1.2}, "Co 3d": {"electrons_per_atom": 7.9, "centre_eV": -2.62, "lower_mark_eV": -4.8, "upper_mark_eV": -1.2}, "Si 3p": {"electrons_per_atom": 3.2, "centre_eV": -4.93, "lower_mark_eV": -7.0, "upper_mark_eV": -1.8}}, "states_at_the_fermi_level_per_eV_per_atom": 0.43, "mean_states_per_eV_per_atom_in_ranges_from_the_fermi_level": {"−1.5 to 0 eV": 0.68, "−0.3 to 0 eV": 0.39, "0 to 0.3 eV": 0.32, "0 to 1.5 eV": 0.78}, "shares_at_the_fermi_level_percent": {"V 3d": 40, "Co 3d": 34, "Mn 3d": 10, "Si 3p": 10, "the rest": 6}, "states_at_the_fermi_level_per_eV_per_atom_of_its_element": {"V 3d": 1.38, "Mn 3d": 0.35, "Co 3d": 0.29, "Si 3p": 0.17}}, "structure": {"cell": {"a": 3.973, "c": 19.433}, "sites": [["V", "3a", 0, 0, 0], ["Mn", "3b", 0, 0, 0.5], ["Co", "6c", 0, 0, 0.1239], ["Co", "6c", 0, 0, 0.3742], ["Si", "6c", 0, 0, 0.2491]], "relaxed_in": "r²SCAN", "starting_structure": "a calculated one from the Materials Project"}, "ground_state": {"method": "r²SCAN", "program": "our DFT code", "energy_above_hull_meV_per_atom": 8, "magnetic_order": "ferromagnetic"}, "notes_on_the_results": {"notes": ["Within 1.5 eV of the Fermi level the density of states, per eV and atom and averaged over about 0.1 eV, is highest (1.94) at the lower end of that range. Within 1.5 eV of the Fermi level it is lowest (0.21) at −0.55 eV.", "The remaining notes are on the crystal's structure and ground state.", "The crystal lies 8 meV per atom above another structure of this formula, one from our own calculations in space group P4/mmm."]}, "run_times": {"this_property": ["Our DFT code, r²SCAN single point with density of states (8 atoms, 11×11×11 k-mesh, 19×19×19 k-mesh for the density of states, spin-polarised): 62 s on 16 vCPUs (AMD EPYC)."]}}